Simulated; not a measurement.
{"formula": "CaNb4O11", "space_group": "P6_322", "property": "relaxed structure and formation energy", "method": {"name": "r²SCAN", "program": "dft", "known_error": "On oxides and halides in our tests, it missed measured formation enthalpies by 0.07 eV per atom and volumes by 1% on average. Its competing phases and elements may have used any of our builds. Put on one zero, their energies agreed within 0.13 meV per atom in nine of ten, but about one magnetic run in fifty ended in another state."}, "notes": ["A learned potential took the relaxation's first steps, and DFT finished it. No distortion of lower symmetry was looked for, except any that an order of spins or orbitals brings, so the crystal may be unstable against one.", "The hull is built from a list of measured and predicted phases of these elements, in the same method. Most of those were relaxed by a learned potential and then loosely by DFT, which in a few left the potential's cell as it was.", "In our tests the cohesive energies of 22 transition metals missed by 0.4 eV per atom on average, and a compound carries its elements' errors in proportion.", "A label such as Nb1 counts that element's sites, in the structure's order.", "The formation energy is relative to fcc Ca, bcc Nb and O₂ molecules.", "Our list of phases has no other structure of this formula, so none was compared.", "In a wide-gap oxide of Ti, V, Nb, Ta, Mo or W, the gap in r²SCAN is typically 0 to 15% below the measured edge of absorption, by our tests."], "caution": "Some of these results are doubtful; see the notes after them.", "values": {"formation_energy_eV_per_atom": -3.021, "energy_above_hull_meV_per_atom": 2, "cohesive_energy_eV_per_atom": 6.71, "band_gap_eV": 3.24, "gap_is_direct": false, "least_direct_gap_eV": 3.32, "density_g_per_cm3": 4.72, "volume_Å3_per_atom": 12.92, "magnetic_order": "none", "dimensions_of_bonding": 3, "is_polar": false, "nearest_neighbours_Å": {"Nb–O": 1.96, "Ca–O": 2.46}, "neighbours": {"Ca": "8 O (6 at 2.46 and 2 at 2.65 Å)", "Nb1": "6 O at 1.98 Å [NbO₆ octahedron, angles 81 to 103°]", "Nb2": "7 O (6 at 1.96 to 2.05 and 1 at 2.49 Å) [distorted NbO₇ pentagonal bipyramid]", "O1": "3 Nb at 2.05 Å and 1 Ca at 2.65 Å", "O2": "3 Nb (2 at 1.97 and 1 at 2.49 Å, the nearest two 156° apart)", "O3": "2 Nb at 1.96 and 1.98 Å (137° apart) and 1 Ca at 2.46 Å"}, "shortest_distances_of_other_pairs_Å": {"Nb–Nb": 3.48, "Ca–Nb": 3.6}, "lowest_mixture_of_other_formulas": [{"formula": "CaNb2O6", "space_group": "Pbcn", "share_of_atoms": 0.562, "formation_energy_eV_per_atom": -3.127, "structure_is_from": "the Materials Project"}, {"formula": "Nb2O5", "space_group": "C2/c", "share_of_atoms": 0.438, "formation_energy_eV_per_atom": -2.889, "structure_is_from": "the Materials Project"}], "energy_above_that_mixture_meV_per_atom": 2}, "structure": {"cell": {"a": 6.235, "c": 12.281}, "sites": [["Ca", "2c", "1/3", "2/3", 0.25], ["Nb", "2d", "1/3", "2/3", 0.75], ["Nb", "6g", 0.6426, 0, 0], ["O", "4f", "1/3", "2/3", 0.0345], ["O", "6g", 0.2436, 0, 0], ["O", "12i", 0.0546, 0.4368, 0.6553]], "relaxed_in": "r²SCAN", "before_relaxation": {"source": "a guess, made by putting other elements into another crystal's structure, and relaxing or resizing it with learned potentials", "space_group": "P6_322", "cell": {"a": 6.236, "c": 12.274}, "sites": [["Ca", "2c", "1/3", "2/3", 0.25], ["Nb", "2d", "1/3", "2/3", 0.75], ["Nb", "6g", 0.6424, 0, 0], ["O", "4f", "1/3", "2/3", 0.0329], ["O", "6g", 0.2428, 0, 0], ["O", "12i", 0.0534, 0.4394, 0.6553]]}}, "notes_on_the_results": {"notes": ["In a separate calculation of its elastic constants at 0 K, a strain lowered the structure's energy, so it came out mechanically unstable. These values are for it undistorted.", "Through its 8 O, Ca shares edges with 9 Nb. Through its 6 O, Nb1 shares edges with 3 Ca, and corners with 6 Nb (Nb–O–Nb 137°). Through its 7 O, Nb2 shares edges with 2 Ca and 4 Nb, and corners with 4 Nb.", "The relaxed crystal is itself among the listed phases, one built by analogy with a form of CaTa₄O₁₁.", "No moments survive from a start with parallel spins.", "The band gap is indirect, from A to a point near k = (0.32, 0.32, 0.2). The least direct gap lies at a point near k = (0, 0, 0.25). Here k is in the reciprocal axes of the conventional cell."]}, "run_times": {"relaxation_and_ground_state": ["The learned potential PET-MAD, first guess at the structure, which DFT may not use (32 atoms): 15 s on 4 vCPUs (Intel Xeon).", "r²SCAN single point, 2 runs (32 atoms): 28 s (108 k-points) and 33 s (32 k-points, spin-polarised) on 4 vCPUs (AMD EPYC).", "r²SCAN relaxation (32 atoms, 32 k-points, 6 steps): 16 s on 16 vCPUs (AMD EPYC).", "r²SCAN single point with band energies, 2 runs (32 atoms, 32 k-points): 13 s (bands at 21 k-points) and 24 s (bands at 41 k-points) on 16 vCPUs (AMD EPYC).", "r²SCAN single point with band energies (32 atoms, 32 k-points, bands at 12 k-points): 25 s on 4 vCPUs (AMD EPYC).", "Together these used 21 vCPU-minutes."]}}